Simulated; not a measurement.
{"formula": "AgZn2Ga", "space_group": "R3m", "property": "Bader charges", "method": {"name": "r²SCAN, with Bader's analysis of the density", "program": "our DFT code", "known_error": "In our tests on over 100 crystals, our DFT code's and VASP's mean charges of an element differed by 0.01 e in the median, and by about 0.3 e at most, in perchlorates, where our DFT code's match a calculation with all the electrons."}, "notes": ["A Bader charge is not an oxidation state: in a salt it's usually smaller, and in an alloy it also counts how the atoms share the space.", "Our own script averages the atoms' charges, and gives any maximum of the density on a bond between two like atoms of a non-metal or metalloid to those atoms.", "Electrons between the atoms, as in an electride, count as an atom's unless the density has a maximum there."], "values": {"mean_charges_e": {"Ag": -0.19, "Zn": 0.14, "Ga": -0.08}, "mean_basin_volumes_Å3": {"Ag": 17.5, "Zn": 14.5, "Ga": 16.8}}, "structure": {"cell": {"a": 2.919, "c": 25.741}, "sites": [["Ag", "3a", 0, 0, 0], ["Zn", "3a", 0, 0, 0.25], ["Zn", "3a", 0, 0, 0.4174], ["Ga", "3a", 0, 0, 0.8337]], "relaxed_in": "r²SCAN", "starting_structure": "a calculated one from the Alexandria database"}, "ground_state": {"method": "r²SCAN", "program": "our DFT code", "energy_above_hull_meV_per_atom": 67, "magnetic_order": "none"}, "run_times": {"this_property": ["Our DFT code, r²SCAN single point with Bader charges (4 atoms, 3,456 k-points): 28 s on 4 vCPUs (AMD EPYC)."]}}